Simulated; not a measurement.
{"formula": "Zr2TaC3", "space_group": "I4/mmm", "property": "electric field gradients and quadrupole couplings", "method": {"name": "r²SCAN", "program": "dft", "known_error": "In our tests on 74 crystals, 83 quadrupole couplings of various elements lay typically 10% from the measured ones, and within 25% four times in five, though small ones can be far off."}, "notes": ["The gradients are for atoms at rest. Vzz is the tensor's principal value of largest size. A coupling is the size of eQVzz/h, for the isotope's tabulated quadrupole moment Q (Stone, IAEA, INDC(NDS)-0833, 2021). A site's number counts its element's sites in the structure's order.", "Spin–orbit coupling is left out, which can move the gradients at and beside Ta. In our tests it moved some heavy elements' by next to nothing, and Bi's in Bi₂Se₃ by over half."], "caution": "Some of these results are doubtful; see the notes after them.", "structure": {"cell": {"a": 3.271, "c": 13.836}, "sites": [["Zr", "4e", 0, 0, 0.3345], ["Ta", "2a", 0, 0, 0], ["C", "2b", 0, 0, 0.5], ["C", "4e", 0, 0, 0.1614]], "relaxed_in": "r²SCAN", "starting_structure": "a calculated one from the Alexandria database"}, "values": {"sites": {"Zr": {"Vzz_1e21_V_per_m2": 2.62, "asymmetry": 0.0, "isotope": "91Zr", "quadrupole_coupling_size_MHz": 11.1, "highest_NQR_line_MHz": 3.34}, "Ta": {"Vzz_1e21_V_per_m2": -21.0, "asymmetry": 0.0, "Vzz_axis": "along c (towards a neighbouring C)", "isotope": "181Ta", "quadrupole_coupling_size_MHz": 1609, "highest_NQR_line_MHz": 345}, "C1": {"Vzz_1e21_V_per_m2": -0.74, "asymmetry": 0.0}, "C2": {"Vzz_1e21_V_per_m2": 0.12, "asymmetry": 0.0}}}, "ground_state": {"method": "r²SCAN", "program": "dft", "energy_above_hull_meV_per_atom": 30, "magnetic_order": "none"}, "notes_on_the_results": {"notes": ["By Löwdin's projections, Ta's d orbitals hold 3.60 electrons, and dxy + dx²−y² − (dxz + dyz)/2 − dz² is −0.08, with z along the axis of Vzz. These counts move charge from anions to cations, so they compare only between sites with like neighbours, and to about 0.03 electron. A positive imbalance makes Vzz more positive, but uneven p orbitals, which aren't counted, often outweigh it.", "At Zr, C1 and C2, a coarser mesh of k-points may change the gradient by up to a quarter, or by 0.04 × 10²¹ V/m² where it is small.", "The remaining notes are on the crystal's structure and ground state.", "The crystal lies 30 meV per atom above another structure of this formula, one from our own calculations in space group C2/m."]}, "run_times": {"this_property": ["r²SCAN single point with electric field gradients (6 atoms, 5,400 k-points): 7 s on 16 vCPUs (AMD EPYC).", "r²SCAN single point with electric field gradients (6 atoms, 2,700 k-points): 9 s on 4 vCPUs (AMD EPYC).", "r²SCAN single point (6 atoms, 1,125 k-points): 10 s on 4 vCPUs (AMD EPYC).", "Together these used 3.1 vCPU-minutes."]}}